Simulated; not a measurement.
{"formula": "FeInCrF6", "space_group": "C2", "property": "electric field gradients and quadrupole couplings", "method": {"name": "r²SCAN+U (U = 2.5 eV on Fe and 1 eV on Cr)", "program": "dft", "known_error": "In our tests on 74 crystals, none a known magnet or with a U, 83 quadrupole couplings lay typically 10% from the measured ones, but small ones can be far off, and in four salts with nearly degenerate d orbitals Fe's Mössbauer splittings were mostly 1.6 to 3 times too large."}, "notes": ["The gradients are for atoms at rest. Vzz is the tensor's principal value of largest size. A coupling is the size of eQVzz/h, for the isotope's tabulated quadrupole moment Q (Stone, IAEA, INDC(NDS)-0833, 2021). A site's number counts its element's sites in the structure's order.", "Spin–orbit coupling is left out, which can move the gradients at and beside In. In our tests it moved some heavy elements' by next to nothing, and Bi's in Bi₂Se₃ by over half.", "The gradients are those of the magnetic state, whose order, uneven filling of the orbitals or slight distortion can give a site a gradient or an asymmetry that the structure's symmetry forbids. Where it makes a site's atoms differ, the largest is given. An NQR line leaves out the hyperfine field of that order, which would split it.", "The remaining notes are on the crystal's structure and ground state.", "The crystal's structure is within 0.1 Å of space group P312.", "In our tests on five chlorides and bromides, the gap in r²SCAN with a U was up to 1.5 eV too narrow. We have tested no fluoride, whose gap may be several eV too narrow.", "r²SCAN+U can choose the wrong magnetic order, or give one to a crystal that really has none.", "With a U, an order of the d orbitals can distort a crystal far more than it really does."], "caution": "Some of these results are doubtful; see the notes after them.", "values": {"sites": {"Fe": {"Vzz_1e21_V_per_m2": 18.9, "asymmetry": 0.36}, "In": {"Vzz_1e21_V_per_m2": -2.62, "asymmetry": 0.22, "Vzz_axis": "along c", "isotope": "115In", "quadrupole_coupling_size_MHz": 49.0, "highest_NQR_line_MHz": 8.13}, "Cr": {"Vzz_1e21_V_per_m2": 0.65, "asymmetry": 0.34, "isotope": "53Cr", "quadrupole_coupling_size_MHz": 2.35, "highest_NQR_line_MHz": 1.2}, "F1": {"Vzz_1e21_V_per_m2": -6.66, "asymmetry": 0.98}, "F2": {"Vzz_1e21_V_per_m2": 6.76, "asymmetry": 0.96}, "F3": {"Vzz_1e21_V_per_m2": 6.5, "asymmetry": 0.98}}}, "structure": {"cell": {"a": 5.353, "b": 9.336, "c": 5.893, "beta": 90.18}, "sites": [["Fe", "2a", 0, 0, 0], ["In", "2b", 0, 0.6639, 0.5], ["Cr", "2a", 0, 0.3327, 0], ["F", "4c", 0.1257, 0.1765, 0.8201], ["F", "4c", 0.1631, 0.4732, 0.8163], ["F", "4c", 0.1975, 0.8448, 0.8243]], "relaxed_in": "r²SCAN+U (U = 2.5 eV on Fe and 1 eV on Cr)", "starting_structure": "a calculated one from the Alexandria database"}, "ground_state": {"method": "r²SCAN+U", "program": "dft", "energy_above_hull_meV_per_atom": 43, "magnetic_order": "ferromagnetic", "kind_of_order_is_decided_in_this_method": false}, "notes_on_the_results": {"notes": ["By Löwdin's projections, In's p orbital along the axis of Vzz holds 0.19 electrons, and the two across it 0.14 each on average. These counts move charge from anions to cations, so they compare only between sites with like neighbours, and to about 0.03 electron. In our tests an imbalance of under 0.2 electron followed the gradient poorly.", "Where the asymmetry is near 1, Vzz's sign and axis say little.", "The remaining notes are on the crystal's structure and ground state.", "The crystal's relaxation began in space group P312 with 9 atoms in the primitive cell, and didn't keep that symmetry.", "The magnetic order is undecided, since the lowest states are too close to rank with confidence.", "The gap depends on the order: in r²SCAN+U and on the same k-points, another state, with opposed spins and no net moment, has a gap that is 0.15 eV wider.", "The electrons with a U may settle in several states, and this is the lowest that a search found in this cell."]}, "run_times": {"this_property": ["r²SCAN+U single point with electric field gradients (9 atoms, 320 k-points, spin-polarised): 26 s on 16 vCPUs (AMD EPYC).", "r²SCAN+U single point (9 atoms, 320 k-points, spin-polarised): 36 s on 16 vCPUs (AMD EPYC).", "Together these used 17 vCPU-minutes."]}}